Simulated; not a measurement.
{"formula": "TiPd2Al3", "space_group": "P4/mmm", "property": "optical response and colour of a metal", "method": {"name": "r²SCAN", "program": "dft", "known_error": "In our tests on 21 metals, its reflectance near 633 nm missed the measured one by 4 percentage points in the median, but by 19 to 28 in copper, TiN and AuAl₂, and in an earlier test by 38 in VN."}, "notes": ["The spectrum is that of independent particles, without local fields or spin–orbit coupling. The free electrons' damping isn't calculated, but taken as 0.1 eV. The transitions between bands are smeared by 0.1 eV, and their lifetimes, which would smooth peaks and dips, are left out.", "A reflectance is a flat surface's at normal incidence, and the colour is that of its mirror reflection in daylight. They and ε are means over polarisations. The film is free-standing and has that mean ε, and the sunlight is AM1.5G. The sphere is far smaller than the wavelength, and a value for a range is a mean over photon energy. The dip is the lowest clear local minimum from 390 to 750 nm, and its place is only rough.", "The lowest plasmon is taken as the first energy at which ε₁ rises through zero with an ε₂ under 2, or under 5 if that zero is sharp. The strongest peak of energy loss can lie far higher. Over 8 eV ε₁ often grazes zero, so the plasmon can be many eV wide, and another zero could have counted. Its energy hasn't been tested against measurement."], "structure": {"cell": {"a": 2.989, "c": 9.983}, "sites": [["Ti", "1a", 0, 0, 0], ["Pd", "2g", 0, 0, 0.3444], ["Al", "1d", 0.5, 0.5, 0.5], ["Al", "2h", 0.5, 0.5, 0.1862]], "relaxed_in": "r²SCAN", "starting_structure": "a calculated one from the Alexandria database"}, "values": {"unscreened_plasma_energy_of_free_electrons_eV": 4.45, "least_unscreened_plasma_energy_over_polarisations_eV": 4.27, "polarisation_of_plasmon_and_onset": "none, as they are those of the mean ε", "lowest_plasmon_eV": 17.76, "interband_onset_eV": null, "reflectance_percent": {"450 nm": 42, "550 nm": 54, "633 nm": 57, "650 nm": 59}, "permittivity_at_633_nm": {"ε1": -5.3, "ε2": 16}, "dip_in_reflectance": {"wavelength_nm": 440, "reflectance_percent": 41}, "interband_ε2": {"0.5 eV": 54, "0.75 eV": 47, "1 eV": 36, "1.25 eV": 27, "1.5 eV": 29, "2 eV": 16, "3 eV": 12, "5 eV": 7.2}, "plasmonic_quality_−ε1/ε2_at_633_nm": 0.32, "colour_CIELAB": {"L*": 78, "a*": -1, "b*": 10, "C*": 10}, "sunlight_absorbed_by_an_opaque_piece_percent": 40, "daylight_through_a_10_nm_film_percent": 30, "width_of_hyperbolic_range_eV": 0.0, "absorption_of_a_small_sphere_in_water_um2_per_um3": {"400 to 700 nm": 20, "700 to 1350 nm": 4.7}, "mean_interband_ε2_from_800_to_2500_nm": 38}, "ground_state": {"method": "r²SCAN", "program": "dft", "energy_above_hull_meV_per_atom": 29, "magnetic_order": "none"}, "notes_on_the_results": {"notes": ["The free electrons' plasma energy is 4.45 eV (4.5 across c and 4.3 along c). The mean ε₁ first rises through zero at 2.75 eV, but with an ε₂ of 10 that is too damped to count as a plasmon. The lowest zero that is sharp, or has little loss, is the plasmon at 17.76 eV.", "Up to 8 eV, the mean ε₂ of the transitions between bands has a local peak of 55 at 0.6 eV. It is already over 1 at 0.3 eV, the lowest energy that is looked at, so no onset is given. A clear window, in which it stays under 1 just above the plasmon, is looked for only where the plasmon lies under 5 eV.", "At 633 nm, depending on the polarisation, it reflects 59% across c and 54% along c, a contrast of 6 points by the unrounded values.", "The absorption of a small sphere of it in water has no strong, clear peak between 0.5 and 5 eV, but rises to 65 μm² per μm³ by 5 eV. The sphere's plasmon needs ε₁ near −3.5 and a small ε₂.", "From 5.11 eV to 5.72 eV, ε₁ is negative for one polarisation and positive for another, and that is the widest of several such stretches. But to count as hyperbolic it has to be larger in size than ε₂ in both, and no such range is 0.05 eV wide. Within that stretch it comes nearest at 5.28 eV, where ε is 0.46 + 7.2i across c and −0.90 + 6.3i along c."]}, "run_times": {"this_property": ["r²SCAN single point with independent-particle optics (6 atoms, 600 k-points, 300-point k-mesh for the optics, 73 bands, k·p interpolation between the k-points): 52 s on 4 vCPUs (AMD EPYC)."]}}